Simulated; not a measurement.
{"formula": "Bi4Ti3O12", "space_group": "I4/mmm", "property": "elastic stiffness", "method": {"name": "r²SCAN, from the stresses under small strains with the atoms relaxed, at 0 K", "program": "dft", "known_error": "In our tests of r²SCAN on semiconductors and insulators without moments, the bulk modulus was typically 6% from the measured one (167 crystals), and the shear modulus 4%, mostly too high (57)."}, "notes": ["The values leave out spin–orbit coupling.", "The remaining notes are on the crystal's structure and ground state.", "The gap in r²SCAN is typically 20 to 30% too narrow, by our tests.", "With spin–orbit coupling a gap in r²SCAN is usually too narrow, so it needn't be nearer the real one than the gap without."], "caution": "Some of these results are doubtful; see the notes after them.", "values": {"bulk_modulus_GPa": null, "shear_modulus_GPa": null, "young_modulus_GPa": null, "poisson_ratio": null, "elastically_stable": null, "elastic_constants_GPa": null, "density_g_per_cm3": 8.18}, "measured": ["Measured: density 7.96 g/cm³ (tetragonal)."], "structure": {"cell": {"a": 3.811, "c": 32.764}, "sites": [["Bi", "4e", 0, 0, 0.2886], ["Bi", "4e", 0, 0, 0.4332], ["Ti", "2a", 0, 0, 0], ["Ti", "4e", 0, 0, 0.128], ["O", "4c", 0, 0.5, 0], ["O", "4d", 0, 0.5, 0.25], ["O", "4e", 0, 0, 0.0598], ["O", "4e", 0, 0, 0.1822], ["O", "8g", 0, 0.5, 0.1156]], "relaxed_in": "r²SCAN", "starting_structure": "a calculated one from the Materials Project"}, "ground_state": {"method": "r²SCAN", "program": "dft", "energy_above_hull_meV_per_atom": 58, "magnetic_order": "none"}, "notes_on_the_results": {"notes": ["A strain of about 1% moves atoms by up to 0.41 Å, and that cell ends about 21 meV per atom below the relaxed crystal. So the crystal is unstable, or only a small barrier keeps it from a lower structure, and there are no reliable elastic constants. Atoms of the site Bi2, counting that element's sites in the structure's order, move furthest, one of them roughly along a, under the strain ε₂ = +1%, ε₅ = −1.5% (x along a and y in the plane of a and b).", "A linear fit to the stresses all the same gives, in GPa, C₁₁ = 294, C₁₂ = 99.0, C₁₃ = 101, C₃₃ = 165, C₄₄ = −29.3, C₆₆ = 90.3 (atoms relaxed under strains of about 1%, x along a and y in the plane of a and b). By those the crystal would be mechanically unstable. These numbers may be far off, and don't count as results.", "That fit includes the lower structure's stress, so its numbers aren't this crystal's.", "The remaining notes are on the crystal's structure and ground state.", "The crystal lies 58 meV per atom above another structure of this formula, one from the Materials Project in space group Pc."]}, "run_times": {"this_property": ["r²SCAN relaxation in a fixed cell for the elastic constants, 4 runs (19 atoms, 81 k-points): from 26 s (7 steps) to 80 s (17 steps) on 16 vCPUs (AMD EPYC), summing to 3.6 min."]}}